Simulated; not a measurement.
{"formula": "UTiF7", "space_group": "P2_1", "property": "magnetic ordering temperature, exchange couplings and magnons", "method": {"name": "r²SCAN+U (U = 1 eV on uranium and 1.4 eV on Ti) fit to collinear orders' energies, with a classical Monte Carlo", "program": "The DFT code and UppASD 6.0.2", "known_error": "On oxides and fluorides with a U it was mostly too low, and came within a quarter of the measured ordering temperature for 7 of 9 in our first test but only 1 of 11 in a second, where it gave 0.1 to 2 times the measured one, and it was far too high for a ferromagnetic iodide."}, "notes": ["These values belong to the calculated collinear order, which may well not be the real one, and another order would have others.", "The couplings are from the energies of collinear orders, with the relaxed crystal held. 25 runs were made, in cells of up to 36 atoms. The k-meshes have 36 to 72 points.", "The Curie–Weiss temperature is much rougher than an ordering temperature, and can have the wrong sign where couplings compete.", "With a U the couplings and magnons may still be too strong. Classical spins order too low, which can hide that in the temperature.", "The remaining notes are on the crystal's structure and ground state.", "The ground state's moments on uranium are the spins alone, without the orbital moments that spin–orbit coupling brings. The real moments on uranium, and their order, may be quite different, or they may vanish.", "In our tests on five chlorides and bromides, the gap in r²SCAN with a U was up to 1.5 eV too narrow. We have tested no fluoride, whose gap may be several eV too narrow.", "r²SCAN+U can choose the wrong magnetic order, or give one to a crystal that really has none."], "caution": "Some of these results are doubtful; see the notes after them.", "structure": {"cell": {"a": 5.968, "b": 5.783, "c": 8.191, "beta": 101.35}, "sites": [["U", "2a", 0.1636, 0, 0.1982], ["Ti", "2a", 0.312, 0.0061, 0.7276], ["F", "2a", 0.0563, 0.7768, 0.7098], ["F", "2a", 0.0513, 0.6868, 0.0184], ["F", "2a", 0.0943, 0.2747, 0.7122], ["F", "2a", 0.276, 1.0019, 0.4908], ["F", "2a", 0.3567, 0.0107, 0.9652], ["F", "2a", 0.4415, 0.2615, 0.2522], ["F", "2a", 0.4368, 0.7396, 0.2649]], "relaxed_in": "r²SCAN+U (U = 1 eV on uranium and 1.4 eV on Ti)", "starting_structure": "a guess, made by putting other elements into another crystal's structure, and relaxing or resizing it with learned potentials"}, "values": {"curie_temperature_K": null}, "ground_state": {"method": "r²SCAN+U", "program": "dft", "energy_above_hull_meV_per_atom": 0, "magnetic_order": "ferromagnetic", "kind_of_order_is_decided_in_this_method": false}, "notes_on_the_results": {"notes": ["Because of the f moments of U, none of the figures below is given as a value.", "They are fitted to E = −Σ J e·e over pairs of unit vectors, so a positive J favours parallel spins. There are 16 couplings, out to 6.3 Å, which take in those of longer bonds. Of the couplings, 3 are too small to tell from none, and taken as none. The fit misses the energies by 0.02 meV per spin, where those energies span 5.7 meV per spin. The spins are U 2.0 and Ti 1.0 μB, by the orders' net moments. Spin–orbit coupling is left out, and the functional describes the f moments of U badly, so what follows may be far from the truth.", "The chief couplings in meV, each with the first atom's number of such neighbours: U–Ti +0.28 (1 at 4.12 Å), +1.71 (1 at 4.15 Å), +1.35 (1 at 4.20 Å), +0.45 (1 at 4.20 Å), +1.31 (1 at 4.25 Å), +0.45 (1 at 4.25 Å), +0.03 (1 at 5.74 Å); U–U +0.36 (2 at 4.50 Å), +0.10 (2 at 5.78 Å), −0.09 (2 at 5.97 Å); Ti–Ti +0.04 (2 at 5.54 Å), −0.28 (2 at 5.78 Å), +0.05 (2 at 5.97 Å).", "All of one atom's couplings add up to: U +6.33, Ti +5.19 meV.", "In the model this order is stable against every small turn, so no spiral, canting or other order lies lower.", "In a classical Monte Carlo (UppASD) it orders at 15 K, against 22 K in mean field. The Curie–Weiss temperature is +19 K for these classical spins.", "Magnons, by UppASD's linear spin-wave theory without anisotropy: their band is 17 meV wide, and the stiffness D of ħω = Dq² is 20 meV Å², the geometric mean of three principal values that run from 12 to 29. That is an exchange stiffness A of 0.17 pJ/m.", "With the same couplings, quantum spins that all had one S would have mean-field and Curie–Weiss temperatures (S + 1)/S times as large as these classical ones. But the model's moments differ in size, and if the real spins do too, no such factor holds.", "The remaining notes are on the crystal's structure and ground state.", "The magnetic order is undecided, since the lowest states are too close to rank with confidence."]}, "run_times": {"this_property": ["r²SCAN+U single point, 25 runs (spin-polarised): from 55 s (18 atoms, 72 k-points) to 13 min (36 atoms, 48 k-points) on 16 vCPUs, summing to 80 min.", "UppASD, classical Heisenberg Monte Carlo temperature scan with the model's ground state and spin waves (4 spins and 26 couplings per cell, supercells of some thousands of spins): 20 s on 16 vCPUs (AMD EPYC).", "Together these used 21 vCPU-hours."]}}